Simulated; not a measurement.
{"formula": "SiC", "space_group": "P6_3mc", "property": "point defect", "of": {"defect": "interstitial Na"}, "method": {"name": "HSE06 supercell at one k-point, with the atoms relaxed from where r²SCAN left them after a search in PBEsol, and corrected for its size, with r²SCAN's changes of energy in a larger supercell of 184 atoms", "program": "VASP 6.6.1, with our DFT code for the band gap and the permittivities, and pydefect 0.10.1 for the correction", "known_error": "This sort of defect wasn't checked systematically, but donors' levels deeper than 0.1 eV were 0.3 eV from measured ones on average, and anion vacancies' 0.5 eV; those tests had no larger supercell and no relaxation in the hybrid. This method failed a later check on impurities of many sorts, though it would have passed without the cases in Ge. It missed 11 of 52 measured levels, and we allowed at most a fifth. With each missed one put at a band edge, it was off by 17% of the gap on average, and a guess of mid-gap by 24%. That leaves out 54 more, which it hadn't settled or hadn't been run for. Of the 33 in hosts other than Ge it missed 2, and was off by 9%, against that guess's 24%."}, "notes": ["Charges from +1 to −1 were calculated, in a supercell of 96 atoms whose images lie 10.1 Å apart. There, at one mean-value k-point, away from Γ, VASP relaxed 14 defect structures with PBEsol, and then, with r²SCAN, the best at each charge that the defect held. A relaxation stops, often at its first step in the second functional, once it is predicted to gain under 4 meV more in the first or 8 meV in the second, and that gain is counted. One that runs out of steps may have up to 50 meV left. The size correction (after Kumagai and Oba) uses a static permittivity of 9.8 to 10.4 by axis.", "Only its likeliest places were calculated, so a lower one may have been missed. Only the nearest neighbours are listed, so longer bonds may be left out.", "The remaining notes are on the crystal's structure and ground state.", "A crystal with this formula and space group has been made, but this one began from another, predicted structure, and needn't have the same arrangement of atoms.", "The gap in r²SCAN is typically 20 to 30% too narrow, by our tests."], "caution": "Some of these results are doubtful; see the notes after them.", "structure": {"cell": {"a": 3.078, "c": 10.076}, "sites": [["Si", "2a", 0, 0, 0], ["Si", "2b", "1/3", "2/3", 0.2501], ["C", "2a", 0, 0, 0.1874], ["C", "2b", "1/3", "2/3", 0.4381]], "relaxed_in": "r²SCAN", "starting_structure": "a calculated one from the Alexandria database"}, "values": {"host_band_gap_eV": 3.14, "stable_charges": [1, 0], "transition_levels": [{"charges": "+1/0", "above_valence_band_eV": 3.09, "below_conduction_band_eV": 0.05, "kind": "shallow donor"}]}, "ground_state": {"method": "r²SCAN", "program": "our DFT code", "energy_above_hull_meV_per_atom": 0, "magnetic_order": "none"}, "notes_on_the_results": {"notes": ["VASP then relaxed the perfect cell and two of the defect's structures in HSE06, on the same lattice. The perfect cell's atoms hardly moved. The valence-band top is the perfect cell's highest level, moved by r²SCAN's step from its k-point to the true top, and the gap of 3.1 eV is HSE06's by our DFT code.", "With r²SCAN, VASP also relaxed the states that are stable or nearly so in a larger supercell, of 184 atoms whose images lie 13.0 Å apart, and corrected them likewise. That changed their energies by −0.02 eV at +1. HSE06 wasn't run in that cell, and its energies at those charges are given the same changes.", "As the Fermi level rises through the gap, the defect's charge goes from +1 to 0. (+1/0) is shallow: no deeper state of its electron was found, and a hydrogen-like model with a calculated band mass of 0.35 free-electron masses binds it by roughly 0.049 eV. No negative state was found to be stable in the gap.", "Counting from the valence-band top, the study from r²SCAN's energies, in the same gap, has (+1/0) shallow, about 0.049 eV from the conduction-band bottom by a hydrogen-like model.", "At a charge of +1, it has 6 C at 2.09 to 2.36 Å and 6 Si at 2.19 to 2.47 Å.", "In HSE06 some of the charge is in a band at a charge of 0, so that state is left out.", "The defect's own relaxation in HSE06 gained 0.01 eV at +1.", "These further numbers aren't settled. A state at a charge of 0 isn't counted, since some of the charge is in a band. If it is counted, then by HSE06's own states, at +1 and 0, (+1/0) lies 0.05 eV inside the conduction band. The energy of so spread an electron depends on the cell. At its one k-point, the perfect crystal's lowest empty level lies 0.43 eV above the conduction-band bottom, and the electron gains up to 0.13 eV by exchange with itself.", "A shallow level's depth isn't the hybrid's own, since the model takes its mass and permittivity from the study in r²SCAN. HSE06 often makes so wide a gap too narrow, by a few tenths of an eV or, in the widest, by over 2 eV, so levels may lie further from one edge or both than is given, and one just inside the true gap may be missed.", "The functionals r²SCAN and HSE06 agree that this defect can turn positive (a donor level), and that it is stable at a charge of +1 and 0. A level counts here however deep it is, and needn't dope the crystal. The one level that can be compared is (+1/0): r²SCAN and HSE06 make it shallow by the same hydrogen-like model, and differ by under 1% of the gap. These results aren't independent: the hybrid starts from r²SCAN's structures and spins and tries no other charge, and r²SCAN takes HSE06's band edges. The defect wasn't calculated in DD-RSH-CAM.", "Across a series of dopants between the atoms in this crystal, r²SCAN, HSE06 and DD-RSH-CAM mostly agree on the trend of the levels that all three give as values. Among 19 dopants, 210 pairs of those levels have the same charges and lie at least 5% of the gap apart in some functional, and all three put 181 of these pairs in the same order. That leaves out any level that one of them doesn't settle, on which they may agree less. On whether a dopant can turn positive, negative, both or neither anywhere in the gap, they agree for 19 of the 19 whose stable charges all three give."]}, "run_times": {"this_property": ["Our DFT code, r²SCAN single point (8 atoms, 192 k-points): 10 s on 4 vCPUs (Intel Xeon).", "Our DFT code, HSE06 single point with band energies (8 atoms, 192 k-points, bands at 2 k-points): 10 s on 16 vCPUs (Intel Xeon).", "Our DFT code, r²SCAN single point with band energies (8 atoms, 300 k-points, bands at 4 k-points): 7 s on 4 vCPUs (Intel Xeon).", "Our DFT code, r²SCAN DFPT Γ-point phonons, permittivity and Born charges with their ground state (8 atoms, 192 k-points, further k-points of its own for the field's response): 13 s on 16 vCPUs (Intel Xeon).", "pydefect, finite-size charge corrections, 16 runs: 1 to 3 s each on 4 vCPUs (AMD EPYC), summing to 34 s.", "Its runs, timed or not, include those on the perfect crystal, and the semilocal search for the defect's structures."]}}